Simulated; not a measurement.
{"material": "ZrO2 with Ga on 6.25% of the cation sites and compensating vacancies on 1.56% of the O sites, as a (001) film at +3% biaxial strain", "series": ["Fluorite oxides with 2 Ga on cation sites and 1 anion vacancy, in a cell of 32 formula units, as a (001) film at +3% strain: the host changes", "ZrO2 with 2 X on cation sites and 1 anion vacancy, in a cell of 32 formula units, as a (001) film at +3% strain: the element X changes", "ZrO2 with 2 Ga on cation sites and 1 anion vacancy, in a cell of 32 formula units, as a (001) film: the strain changes"], "method": "Plane-wave PAW DFT in our DFT code, with static nuclei, in a neutral periodic cell of 32 formula units, Zr30Ga2O63. Structures were searched with the learned potential PET-MAD, which also proposed the steps, and relaxed on r²SCAN+rVV10's forces at the k-point (¼, ¼, ¼). Values in r²SCAN, PBEsol and LDA are each relaxed again in that functional, on its own lattice, and HSE06's are single points on the r²SCAN+rVV10 structures. Energies, gaps and charges are taken on four k-points that include Γ, after a search for lower electronic states, which also tries spin in the main method, and in the others if the gap is narrow. A gap is between the last filled and the first empty level there, a defect's included. The smooth cutoff is centred at 570 eV, or 510 eV in HSE06. The film is a bulk cell with no surfaces, whose plane is held at this strain from the same composition's stress-free polar phase (positive is tensile). It can stretch and shear out of that plane. The polar phase's long axis is a, its polar and spacer layers alternate along b, and its polar axis is c. Space groups are those of the pure oxides. The starting state was tested for a plateau by relaxing its atoms further, towards 0.001 eV/Å, and then its cell if they moved, and any fall of over 0.5 meV per formula unit was kept. The reversed states and any minimum on a route weren't tested so. The cations are in one fixed quasi-random arrangement. Coordinations are Hoppe's effective ones, with their weighted bond lengths. The dopants' and vacancies' sites aren't searched again in the reversed state, so it can differ in energy. Uniform reversal is a climbing elastic band on which the rows of anions along c are held in step, as is the ions' net shift along a and b. The atoms are otherwise free. A barrier is its top over the starting state. That top wasn't tested for a second unstable direction, so a lower way may lie beside it. The polarisation is half the charge that a reversal moves along c, by Berry phases. Those phases, and the images' and the reversed state's energies, are at (¼, ¼, ¼). The steepest slope is the field along c at which the band's own path would run downhill throughout. Nothing is relaxed in a field, so it only estimates the intrinsic coercive field. Real films switch by nuclei and moving walls, at lower fields. The free path holds no atoms, and its barrier depends on the cell's size. It was searched with PET-MAD, on which its way between the saddles rests. The other methods have only the saddle that is highest in the main one.", "known_errors": ["The checks against measurements give mean differences, for r²SCAN+rVV10 unless another method is named. Our marks were set beforehand. A value's is in brackets, and changes between compositions or stresses have to be within 50% of their size, with 80% going the right way.", "The polarisation by the tetragonal route, against spontaneous ones inferred from Y-doped HfO2 films: 12% off on 3 values (mark 20%). This met our marks.", "That polarisation, against √3 times the remanent one of (111) HfO2 films with Ce, Y or Zr: 2.1 times as large on 5 values (mark 20%); the changes are 46% off; 2 of 2 go the right way. This missed our marks. A remanent value counts only the part of a film that is polar and switches.", "The steepest slope of a uniform reversal's energy against its polarisation, on the route where it's least, against the coercive fields along c of (111) HfO2 films with Ce, Y or Zr: 7.7 times as large on 5 values (mark 50%). This missed our marks. Films switch by nuclei and moving walls.", "Barriers have no measured values. Other dopants weren't checked, nor the effects of vacancies or strain.", "VASP's r²SCAN+rVV10 differs by 4% on 22 barriers (of 74 meV per formula unit on average).", "In undoped crystals, on 24 barriers (of 106 meV per formula unit on average), the differences from the RPA are 5% for r²SCAN+rVV10, 7% for r²SCAN, 5% for PBEsol, 9% for LDA and 12% for HSE06.", "The free path is searched twice, the second time harder, and the lower sound one is kept. ", "Our DFT code warns that the Berry phases' mesh is coarse, but 2×2×4 k-points changed 15 polarisations by 0.3% at most.", "Another quasi-random arrangement of the dopants changed 48 uniform barriers by 11% on average, and 37 meV per formula unit at most."], "doubts": ["Some of these results are doubtful; see the notes after them."], "starting_state": {"r²SCAN+rVV10": {"a_b_c_A": [5.419, 5.202, 4.995], "angles_deg": [90.3, 89.9, 90.0], "volume_per_cation_site_A3": 35.21, "by_element": {"Ga": {"coordination": 4.4, "bond_A": 1.933, "bader_charge_e": 1.99}, "Zr": {"coordination": 6.2, "bond_A": 2.144, "bader_charge_e": 2.69}, "O": {"coordination": 3.1, "bond_A": 2.131, "bader_charge_e": -1.34}}, "mean_anion_shifts_from_fluorite_A": {"tetragonal_along_a": 0.403, "polar_along_c": 0.198, "antipolar_along_c": 0.225}, "mean_stress_in_the_plane_GPa": 9.9}, "gap_eV": {"r²SCAN+rVV10": 3.88, "HSE06": 5.0}}, "uniform_reversal": {"by the tetragonal structure": {"motion": "The threefold oxygens go back through their fluorite sites, and the same layers end polar.", "no_band_to_a_reversed_state": "In r²SCAN+rVV10 the reversed state relaxed to a structure nearer to the monoclinic phase. It ended 0.13 Å rms from the pure monoclinic phase, with 0 atoms over 0.7 Å from its sites, and 15% of the way to the Pbcn phase."}, "with the layers changing roles": {"motion": "The spacer layers turn polar as the polar ones turn into spacers. Halfway is the Pbcn structure, or the tetragonal one where the antipolar shift vanishes.", "no_band_to_a_reversed_state": "In r²SCAN+rVV10 the reversed state relaxed to a structure nearer to the monoclinic phase. It ended 0.13 Å rms from the pure monoclinic phase, with 0 atoms over 0.7 Å from its sites, and 14% of the way to the tetragonal phase."}, "across the cation planes": {"motion": "The threefold oxygens go on through a plane of cations, by the Pbcm structure. That moves charge the opposite way to the other two routes.", "barrier_meV_per_formula_unit": {"r²SCAN+rVV10": 164.0, "PBEsol": 160.0, "LDA": 139.9, "HSE06": 211.7}, "polarisation_uC_per_cm2": {"r²SCAN+rVV10": 77.1, "PBEsol": 75.9, "LDA": 73.4}, "steepest_slope_as_a_field_there_and_back_MV_per_cm": {"r²SCAN+rVV10": [16.6, 15.1], "PBEsol": [16.5, 15.1], "LDA": [15.7, 14.4]}, "reversed_state's_energy_meV_per_formula_unit": {"r²SCAN+rVV10": 7.5, "PBEsol": 6.5, "LDA": 7.3}, "r²SCAN+rVV10": {"anions'_mean_travel_against_the_cations_A": 0.829, "effective_charge_of_an_anion_over_that_travel_e": -2.08, "images": {"charge_switched_uC_per_cm2": [0.0, 9.4, 21.1, 37.1, 56.2, 77.7, 99.5, 118.6, 134.3, 145.6, 154.2], "energy_meV_per_formula_unit": [0.0, 9.6, 45.6, 100.9, 145.6, 163.9, 144.0, 98.3, 50.0, 16.5, 7.5], "largest_force_left_eV_per_A": 0.04}}, "top": {"r²SCAN+rVV10": {"a_b_c_A": [5.419, 5.202, 4.826], "angles_deg": [89.7, 90.1, 90.0], "volume_per_cation_site_A3": 34.01, "by_element": {"Ga": {"coordination": 5.2, "bond_A": 2.02, "bader_charge_e": 1.97}, "Zr": {"coordination": 6.5, "bond_A": 2.175, "bader_charge_e": 2.68}, "O": {"coordination": 3.2, "bond_A": 2.155, "bader_charge_e": -1.34}}, "mean_anion_shifts_from_fluorite_A": {"tetragonal_along_a": 0.373, "polar_along_c": 0.595, "antipolar_along_c": 0.594}, "mean_stress_in_the_plane_GPa": 14.5}, "gap_eV": {"r²SCAN+rVV10": 3.37, "HSE06": 4.52}}}}, "lowest_free_path_found": {"search": "PET-MAD relaxed 2 paths, towards 1 reversed state. The one that was kept, by its r²SCAN+rVV10 top, began as the route across the cation planes, taken by single rows of oxygen. It has 7 high summits in PET-MAD, of which r²SCAN+rVV10 refined 1.", "barrier_meV_per_formula_unit": {"r²SCAN+rVV10": 53.2, "PBEsol": 45.4, "LDA": 44.5, "HSE06": 56.8}, "PET-MAD": {"deepest_well_on_the_way_under_both_polar_states_meV_per_formula_unit": 40}, "r²SCAN+rVV10": {"barrier_eV_per_cell": 1.7, "barrier_over_the_lowest_uniform_one": 0.32, "rows_of_oxygen_at_the_top": {"under a fifth of the way": 4, "on their way": 4, "over four fifths of the way": 0}}, "top": {"r²SCAN+rVV10": {"a_b_c_A": [5.419, 5.202, 5.004], "angles_deg": [86.7, 89.5, 90.0], "volume_per_cation_site_A3": 35.21, "by_element": {"Ga": {"coordination": 4.7, "bond_A": 1.971, "bader_charge_e": 1.98}, "Zr": {"coordination": 6.4, "bond_A": 2.154, "bader_charge_e": 2.68}, "O": {"coordination": 3.2, "bond_A": 2.142, "bader_charge_e": -1.34}}, "mean_anion_shifts_from_fluorite_A": {"tetragonal_along_a": 0.383, "polar_along_c": 0.375, "antipolar_along_c": 0.382}, "mean_stress_in_the_plane_GPa": 11.1}, "gap_eV": {"r²SCAN+rVV10": 3.98, "HSE06": 5.08}}}, "changes": {"from": "ZrO2 with Ga on 6.25% of the cation sites and compensating vacancies on 1.56% of the O sites, as a (001) film at 0% biaxial strain", "the barrier to uniform reversal across the cation planes, in meV per formula unit": {"r²SCAN+rVV10": 35.2, "PBEsol": 29.7, "LDA": 14.6, "HSE06": 48.7, "methods_agree_on_the_sign": "yes among these, but the polar phase isn't kept in r²SCAN"}, "the barrier on the lowest free path found, in meV per formula unit": {"r²SCAN+rVV10": 30.5, "PBEsol": 22.7, "LDA": 20.1, "HSE06": 37.2, "methods_agree_on_the_sign": "yes among these, but the polar phase isn't kept in r²SCAN", "note": "The two paths lead to different reversed states, by different routes, which the methods can rank differently."}, "the polarisation that reverses across the cation planes, in μC/cm²": {"r²SCAN+rVV10": 5.5, "PBEsol": 5.2, "LDA": 2.2, "methods_agree_on_the_sign": "yes among these, but the polar phase isn't kept in r²SCAN"}}, "r²SCAN+rVV10_structure_at_the_top_across_the_cation_planes": {"cell_A": [[10.838, 0.0, 0.0], [0.0, 10.404, 0.0], [-0.009, 0.052, 9.652]], "fractional_positions": {"Ga": "0.9931 0.0280 0.9751; 0.2341 0.5103 0.2238", "Zr": "0.0167 0.0011 0.4702; 0.9868 0.2433 0.2207; 0.9831 0.2353 0.7218; 0.0202 0.5062 0.9739; 0.0149 0.5088 0.4726; 0.9888 0.7435 0.2248; 0.9877 0.7428 0.7196; 0.2347 0.0128 0.2392; 0.2353 0.0089 0.7050; 0.2627 0.2313 0.9658; 0.2666 0.2502 0.4743; 0.2271 0.4969 0.7217; 0.2744 0.7189 0.9740; 0.2639 0.7315 0.4689; 0.5152 0.0090 0.9775; 0.5172 0.0097 0.4685; 0.4792 0.2482 0.2192; 0.4871 0.2396 0.7234; 0.5182 0.5018 0.9760; 0.5140 0.5156 0.4726; 0.4835 0.7436 0.2153; 0.4862 0.7406 0.7323; 0.7355 0.0111 0.2207; 0.7342 0.0095 0.7247; 0.7656 0.2433 0.9732; 0.7643 0.2420 0.4697; 0.7368 0.5121 0.2167; 0.7361 0.5098 0.7277; 0.7735 0.7488 0.9728; 0.7627 0.7369 0.4699", "O": "0.1217 0.1251 0.0943; 0.1256 0.1565 0.3484; 0.1241 0.1548 0.5958; 0.1218 0.1187 0.8478; 0.0649 0.4222 0.2203; 0.1918 0.4270 0.5017; 0.0466 0.4228 0.7226; 0.1917 0.4124 0.9442; 0.1328 0.6377 0.0981; 0.1260 0.6424 0.3460; 0.1232 0.6500 0.5968; 0.1255 0.6451 0.8469; 0.0597 0.9213 0.2552; 0.2059 0.9280 0.4699; 0.0596 0.9192 0.6824; 0.3691 0.1027 0.0993; 0.3764 0.1110 0.3481; 0.3780 0.1039 0.5950; 0.3727 0.0967 0.8478; 0.3036 0.3401 0.2287; 0.4443 0.3343 0.4721; 0.3065 0.3169 0.7193; 0.4413 0.3211 0.9745; 0.3772 0.5958 0.0997; 0.3713 0.6061 0.3453; 0.3732 0.6108 0.6020; 0.3761 0.5943 0.8505; 0.2993 0.8323 0.1912; 0.4372 0.8309 0.4639; 0.3010 0.8321 0.7623; 0.4473 0.8219 0.9792; 0.6228 0.1507 0.0977; 0.6239 0.1510 0.3466; 0.6248 0.1473 0.5977; 0.6232 0.1467 0.8490; 0.5583 0.4267 0.2098; 0.6898 0.4248 0.4730; 0.5564 0.4232 0.7338; 0.6997 0.4291 0.9731; 0.6288 0.6535 0.0955; 0.6226 0.6488 0.3448; 0.6230 0.6489 0.5991; 0.6265 0.6507 0.8493; 0.5538 0.9275 0.2210; 0.6928 0.9209 0.4721; 0.5553 0.9217 0.7243; 0.6942 0.9279 0.9744; 0.8713 0.1058 0.0966; 0.8737 0.1034 0.3462; 0.8730 0.1037 0.5965; 0.8723 0.1048 0.8476; 0.8075 0.3296 0.2177; 0.9405 0.3295 0.4667; 0.8053 0.3267 0.7270; 0.9475 0.3223 0.9768; 0.8805 0.6097 0.0950; 0.8734 0.6029 0.3445; 0.8729 0.6039 0.5974; 0.8780 0.6068 0.8493; 0.8088 0.8294 0.2100; 0.9376 0.8215 0.4668; 0.8093 0.8297 0.7361; 0.9685 0.8485 0.9742"}}, "notes_on_the_results": {"doubts": ["The cell that is listed as the polar phase is strongly distorted, and lies 27% of the way to the tetragonal phase. The other energies count from it.", "In r²SCAN, the polar phase relaxed to a structure nearer to the monoclinic phase. It ended 0.14 Å rms from the pure monoclinic phase, with 0 atoms over 0.7 Å from its sites, and 18% of the way to the Pbcn phase."]}, "run_times": ["tighter r²SCAN+rVV10 relaxations of the phases in our DFT code, 5 runs (95 atoms): 51 to 77 s each on 8 vCPUs (AMD EPYC, AMD EPYC 9755, Intel Xeon 6975P-C).", "one route's r²SCAN+rVV10 relaxations and elastic bands in our DFT code, with starts and steps from PET-MAD, 3 runs (95 atoms): 350 to 858 s each on 8 vCPUs (AMD EPYC 9755).", "a search for paths with PET-MAD, and its r²SCAN+rVV10 saddles in our DFT code, 2 runs (95 atoms): 575 to 667 s each on 16 vCPUs (Intel Xeon 6975P-C).", "r²SCAN+rVV10 single points in our DFT code, with a search for lower electronic states and Bader charges (95 atoms): 1,431 s on 8 vCPUs (AMD EPYC 9755).", "the phases, bands and saddle relaxed again in r²SCAN, in our DFT code, with steps from PET-MAD (95 atoms): 413 s on 8 vCPUs (AMD EPYC 9755).", "tighter r²SCAN relaxations of the phases in our DFT code (95 atoms): 138 s on 8 vCPUs (AMD EPYC 9755).", "r²SCAN single points in our DFT code, with a search for lower electronic states (95 atoms): 285 s on 8 vCPUs (AMD EPYC 9755).", "the phases, bands and saddle relaxed again in PBEsol, in our DFT code, with steps from PET-MAD (95 atoms): 465 s on 8 vCPUs (AMD EPYC 9755).", "tighter PBEsol relaxations of the phases in our DFT code (95 atoms): 212 s on 8 vCPUs (Intel Xeon 6975P-C).", "PBEsol single points in our DFT code, with a search for lower electronic states (95 atoms): 137 s on 8 vCPUs (AMD EPYC 9755).", "the phases, bands and saddle relaxed again in LDA, in our DFT code, with steps from PET-MAD (95 atoms): 856 s on 8 vCPUs (Intel Xeon Platinum 8488C).", "tighter LDA relaxations of the phases in our DFT code (95 atoms): 117 s on 8 vCPUs (AMD EPYC 9755).", "LDA single points in our DFT code, with a search for lower electronic states (95 atoms): 129 s on 8 vCPUs (AMD EPYC 9755).", "HSE06 single points in our DFT code, with a search for lower electronic states (95 atoms): 41 s on one H100.", "r²SCAN+rVV10 single points in our DFT code, with a search for lower electronic states and Berry phases (95 atoms): 644 s on 8 vCPUs (AMD EPYC 9755).", "PBEsol single points in our DFT code, with a search for lower electronic states and Berry phases (95 atoms): 124 s on 8 vCPUs (AMD EPYC 9755).", "LDA single points in our DFT code, with a search for lower electronic states and Berry phases (95 atoms): 120 s on 8 vCPUs (AMD EPYC 9755)."]}